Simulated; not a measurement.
{"formula": "MnFeAl", "space_group": "P4/nmm", "property": "altermagnetism and spin splitting", "method": {"name": "r²SCAN", "program": "dft", "known_error": "Its classing of a given order agreed with a second analysis for all 137 antiferromagnets in our tests, so it is as sure as the calculated order and structure."}, "notes": ["These values belong to the calculated collinear order, which may well not be the real one, and another order would have others.", "In the calculated order, spins are parallel out to 2.45 Å, and opposed in all of the Mn–Mn pairs at 2.61 Å and in none of the Fe–Fe pairs at 3.01 Å. The real crystal's pattern can be another.", "The remaining notes are on the crystal's structure and ground state.", "r²SCAN puts the magnetic metals Cr, Fe and Co too low in energy beside many of their compounds, so one that has been made can seem unstable, most of all where that element is among its competing phases.", "r²SCAN can give a metal moments that are too large, or that the real one lacks, and can choose the wrong order.", "r²SCAN's large moments on Mn made several metals' volumes over 5% too large in our tests."], "values": {"is_altermagnet": false, "largest_spin_moment_within_a_sphere_μB": 3.55}, "structure": {"origin_choice": 2, "cell": {"a": 3.005, "c": 8.894}, "sites": [["Mn", "2c", 0.25, 0.25, 0.0848], ["Fe", "2c", 0.25, 0.25, 0.4309], ["Al", "2c", 0.25, 0.25, 0.7292]], "relaxed_in": "r²SCAN", "starting_structure": "a calculated one from the Alexandria database"}, "ground_state": {"method": "r²SCAN", "program": "dft", "energy_above_hull_meV_per_atom": 45, "magnetic_order": "antiferromagnetic"}, "notes_on_the_results": {"notes": ["It isn't an altermagnet, since a translation takes one spin's atoms to the other's, which makes the two spins' bands the same at every k-point. None of the orders that were searched is one."]}}